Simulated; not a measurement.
{"formula": "KGdCu2F8", "space_group": "I422", "property": "Bader charges", "method": {"name": "r²SCAN+U (U = 3 eV on Cu), with Bader's analysis of the density", "program": "our DFT code", "known_error": "In our tests on over 100 crystals, our DFT code's and VASP's mean charges of an element differed by 0.01 e in the median, and by about 0.3 e at most, in perchlorates, where our DFT code's match a calculation with all the electrons."}, "notes": ["A Bader charge is not an oxidation state: in a salt it's usually smaller, and in an alloy it also counts how the atoms share the space.", "Our own script averages the atoms' charges, and gives any maximum of the density on a bond between two like atoms of a non-metal or metalloid to those atoms.", "The remaining notes are on the crystal's structure and ground state.", "In our tests on five chlorides and bromides, the gap in r²SCAN with a U was up to 1.5 eV too narrow. We have tested no fluoride, whose gap may be several eV too narrow.", "r²SCAN+U can choose the wrong magnetic order, or give one to a crystal that really has none."], "caution": "The crystal's structure or ground state is in some doubt; see the notes after the results.", "values": {"mean_charges_e": {"K": 0.9, "Gd": 2.38, "Cu": 1.42, "F": -0.76}, "mean_basin_volumes_Å3": {"K": 17.2, "Gd": 13.7, "Cu": 10.9, "F": 14.0}}, "structure": {"cell": {"a": 5.667, "c": 10.363}, "sites": [["K", "2a", 0, 0, 0], ["Gd", "2b", 0, 0, 0.5], ["Cu", "4d", 0, 0.5, 0.25], ["F", "16k", 0.1463, 0.307, 0.6243]], "relaxed_in": "r²SCAN+U (U = 3 eV on Cu)", "starting_structure": "a calculated one, made by putting other elements into a structure from the Materials Project or the Crystallography Open Database and relaxing it with the learned potential PET-OMat"}, "ground_state": {"method": "r²SCAN+U", "program": "our DFT code", "energy_above_hull_meV_per_atom": 21, "magnetic_order": "antiferromagnetic", "kind_of_order_is_decided_in_this_method": false}, "notes_on_the_results": {"notes": ["The remaining notes are on the crystal's structure and ground state.", "The magnetic order is undecided, since the lowest states are too close to rank with confidence.", "The gap depends on the order: in r²SCAN+U and on the same k-points, another state, with a net moment of 9.0 μB per formula unit, has a gap that is 0.38 eV narrower."]}, "run_times": {"this_property": ["Our DFT code, r²SCAN+U single point with Bader charges (24 atoms, 128 k-points, spin-polarised): 1.7 min on 16 vCPUs (Intel Xeon)."]}}